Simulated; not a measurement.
{"film": "amorphous Ga–Zn oxide (Ga:Zn = 1:2)", "defect": "an oxygen vacancy", "method": "Plane-wave PAW DFT in VASP 6.6.1, with the potentials In_d, Ga_d_GW, Zn, O and H, at 450 eV, in a periodic amorphous cell of about 72 metal atoms, made self-consistent at the one k-point (¼, ¼, ¼). Each run begins with a rough one in PBEsol, which in a charged cell gives a BRMIX warning, as it starts from neutral atoms. Every run is a single point at a structure that r²SCAN relaxed in our DFT code, in a cell that a learned potential had quenched. A defect's structure is a minimum from a search about one site. It needn't be the lowest there, nor its charge the stable one. The cell has one defect for about 100 O, and a uniform background cancels any charge. Its O are matched to the perfect film's by the least movement, which also names any vacant site, and a distance from the defect is from the nearest of that site and its H. r²SCAN and LAK are meta-GGAs, and HSE06 is a screened hybrid. A hyperfine coupling, as ESR or ENDOR sees it, is between the cell's one unpaired electron and a nucleus, with the atoms at rest, scalar relativity and no spin–orbit coupling. It has an isotropic (Fermi contact) part and a dipolar one, and its principal values include both. The core's polarisation is included for O, and left out for the metals. The nuclear g-factors are 5.586 for ¹H, −0.758 for ¹⁷O, 1.231 for ¹¹⁵In, 1.344 for ⁶⁹Ga and 0.350 for ⁶⁷Zn, from PySCF's table. An atom's spin is that within its own sphere, so the atoms' spins add up to less than one, and H's small sphere holds only about 37% of a neutral H atom's. The spread is the share of the atoms over which the spin lies, by the participation ratio of their spins' sizes. The pattern's standard deviation is that in field of all the ESR lines together, resolved splittings included, from the couplings of all the cell's In, Ga and H, taken as those isotopes, over all directions, at a g of 2 and in a much greater field. It isn't one line's width, and where one nucleus gives most of it, ESR may see separate lines. In, Ga and Zn count as bonded to O within 2.65, 2.35 and 2.5 Å, and to H within 2.45, 2.2 and 2.25, and H to O within 1.3.", "film's_making": "The film is modelled by 7 cubic, periodic and stoichiometric cells of 156 atoms, with no surface and no hydrogen of their own. A learned potential cooled each from a melt, at 30 K/ps from 1,900 to 700 K, at no pressure. Most compositions were cooled more slowly, but those like this one then tend to crystallise. 1 more of this film's cells was dropped for beginning to crystallise. r²SCAN relaxed the cells to zero pressure, though a cube keeps a shear stress of about 1 GPa, and aged them: it put a vacancy (neutral, and +2) or a proton at each O, or a hydride beside each metal atom, relaxed, undid that and relaxed again, and kept any form that was over 0.04 eV lower with no O–O or metal–metal bond. A wider search can still find lower ones. A sputtered or ALD film isn't made so, and its structure may differ.", "known_errors": "Such a form is almost never the stable one, and many sites have none. Of about 2,100, 99% lay over the mean of the two neighbouring charges in HSE06, and a neutral H atom by 1.7 to 3.2 eV. In eight small radicals in r²SCAN, each element's largest principal values were on average within 3% of those of PySCF with all electrons. In another, whose spin lies in a p orbital of O, r²SCAN's isotropic part there was 50% too large, and HSE06's 4%. At a Zn with spin in its d shell, the core's term that is left out can exceed the isotropic coupling. In six defects' cells in r²SCAN, four k-points moved the largest isotropic coupling by at most 3%, though in three the gap closed, so a larger cell, which wasn't tried, might not hold the electron so. LAK's and HSE06's values are at r²SCAN's structure, and would differ at their own. No second code has repeated a film.", "lab_check": "Against the largest principal values at ten nuclei, of interstitial Zn in ZnSe, H in CaF₂, muonium in MgO and the radicals ZnH, GaO and InO, HSE06's median miss was 5%, with eight within 30%, which passes our bars of 15% and three quarters. r²SCAN's was 5%, and LAK's 6%. But the only Ga and In among them, in GaO and InO, were 46 and 68% too small in HSE06, 30 and 44% in r²SCAN, and 10 and 12% in LAK. We found no measured coupling of a vacancy, or in a film.", "series": "Hyperfine couplings: oxygen vacancies in amorphous Ga–Zn oxide (Ga:Zn = 1:2)", "cell": {"name": "cell 4, site 75", "atoms_with_no_defect": "Ga24 Zn48 O84", "side_Å": 12.56, "film's_density_g/cm³": 5.14}, "charge": "+1", "metals_about_the_vacant_site_in_the_perfect_film": "Ga3", "atoms_within_4_Å_of_the_defect_or_described_below,_by_their_numbers_in_this_cell,_xyz_in_Å": "the vacant site: 0.00 0.00 0.00; Ga 6: 0.20 0.42 1.58; O 89: -1.55 0.34 0.98; Ga 3: 0.58 1.47 -1.07; Ga 10: -2.23 -0.83 -0.30; O 142: 0.42 -1.18 2.37; O 79: 1.17 0.54 -2.51; O 74: -0.95 2.37 -1.64; O 72: -2.40 -0.16 -2.03; O 114: 1.47 2.81 -0.15; O 139: 0.89 1.79 2.59; O 130: -2.04 -2.56 -0.76; O 87: 1.33 -3.09 -0.23; Zn 51: 1.50 -2.62 1.68; Zn 45: -0.34 -3.52 -1.08; Ga 18: -3.33 0.85 1.56; Zn 56: 2.44 2.42 1.57; Zn 57: 0.12 -0.73 -3.74; O 122: -3.93 -0.36 0.24; Ga 23: 0.35 2.46 4.25; Zn 60: -0.13 -1.24 4.21", "electrons": "one more than O²⁻, OH⁻, H⁻ and H₂ need", "spin's_spread": {"r²SCAN": 0.055, "LAK": 0.057, "HSE06": 0.047}, "atom_with_the_most_spin_in_its_sphere": {"r²SCAN": "Ga 6", "LAK": "Ga 6", "HSE06": "Ga 3"}, "nuclei,_which_are_any_H_and_the_atoms_with_the_most_spin_or_contact_density": [{"nucleus": "⁶⁹Ga of atom 6", "neighbours": "O at 1.79, 1.83 and 1.85 Å; nearest metal Ga at 2.88 Å", "from_the_defect_Å": 1.65, "in_the_perfect_film": "O at 1.82, 1.84, 1.84 and 1.90 Å; nearest metal Ga at 2.93 Å", "moved_from_there_Å": 0.45, "spin_in_s,_p_and_d": {"r²SCAN": "0.047 0.076 0.014", "LAK": "0.046 0.073 0.013", "HSE06": "0.049 0.080 0.015"}, "isotropic_coupling_MHz": {"r²SCAN": 887, "LAK": 875, "HSE06": 906}, "principal_values_MHz": {"r²SCAN": [832, 836, 994], "LAK": [816, 821, 988], "HSE06": [849, 853, 1017]}}, {"nucleus": "⁶⁹Ga of atom 3", "neighbours": "O at 1.81, 1.86 and 1.87 Å; nearest metal Ga at 2.88 Å", "from_the_defect_Å": 1.9, "in_the_perfect_film": "O at 1.80, 1.84, 1.87 and 1.88 Å; nearest metal Zn at 3.14 Å", "moved_from_there_Å": 0.12, "spin_in_s,_p_and_d": {"r²SCAN": "0.044 0.075 0.014", "LAK": "0.044 0.073 0.013", "HSE06": "0.048 0.080 0.016"}, "isotropic_coupling_MHz": {"r²SCAN": 830, "LAK": 833, "HSE06": 873}, "principal_values_MHz": {"r²SCAN": [775, 780, 937], "LAK": [775, 779, 947], "HSE06": [815, 820, 985]}}, {"nucleus": "¹⁷O of atom 114", "neighbours_(and_how_many_O_each_metal_has)": "Ga at 1.86 Å (3 O), Zn at 2.01 Å (4 O), Zn at 2.02 Å (4 O), Zn at 2.05 Å (4 O)", "from_the_defect_Å": 3.18, "in_the_perfect_film": "Ga at 1.87 Å (4 O), Zn at 1.98 Å (4 O), Zn at 2.01 Å (4 O), Zn at 2.06 Å (4 O)", "moved_from_there_Å": 0.12, "spin_in_s,_p_and_d": {"r²SCAN": "0.005 0.082 0.000", "LAK": "0.006 0.083 0.000", "HSE06": "0.006 0.078 0.000"}, "isotropic_coupling_MHz": {"r²SCAN": -44.9, "LAK": -49.4, "HSE06": -46.5}, "principal_values_MHz": {"r²SCAN": [-28.4, -28.7, -77.7], "LAK": [-33.5, -34.2, -80.6], "HSE06": [-30.5, -30.5, -78.4]}}, {"nucleus": "¹⁷O of atom 89", "neighbours_(and_how_many_O_each_metal_has)": "Ga at 1.85 Å (3 O), Ga at 1.86 Å (4 O), Ga at 1.94 Å (4 O)", "from_the_defect_Å": 1.86, "in_the_perfect_film": "Ga at 1.84 Å (4 O), Ga at 1.84 Å (4 O), Ga at 1.96 Å (5 O)", "moved_from_there_Å": 1.04, "spin_in_s,_p_and_d": {"r²SCAN": "0.008 0.065 0.000", "LAK": "0.009 0.068 0.000", "HSE06": "0.009 0.062 0.000"}, "isotropic_coupling_MHz": {"r²SCAN": -74, "LAK": -77, "HSE06": -76}, "principal_values_MHz": {"r²SCAN": [-60, -61, -100], "LAK": [-64, -65, -103], "HSE06": [-63, -63, -102]}}, {"nucleus": "⁶⁹Ga of atom 23", "neighbours": "O at 1.80, 1.87, 1.88 and 1.88 Å; nearest metal Zn at 2.99 Å", "from_the_defect_Å": 4.92, "in_the_perfect_film": "O at 1.80, 1.86, 1.87 and 1.88 Å; nearest metal Zn at 2.96 Å", "moved_from_there_Å": 0.03, "spin_in_s,_p_and_d": {"r²SCAN": "0.002 0.003 0.001", "LAK": "0.002 0.003 0.001", "HSE06": "0.002 0.004 0.001"}, "isotropic_coupling_MHz": {"r²SCAN": 30.8, "LAK": 29.0, "HSE06": 31.6}, "principal_values_MHz": {"r²SCAN": [27.9, 28.1, 36.3], "LAK": [26.1, 26.2, 34.7], "HSE06": [28.8, 28.9, 37.1]}}, {"nucleus": "⁶⁷Zn of atom 60", "neighbours": "O at 1.90, 1.91, 1.92 and 2.43 Å; nearest metal Ga at 2.96 Å", "from_the_defect_Å": 4.39, "in_the_perfect_film": "O at 1.92, 1.96, 1.99 and 2.03 Å; nearest metal Zn at 2.93 Å", "moved_from_there_Å": 0.63, "spin_in_s,_p_and_d": {"r²SCAN": "0.002 0.002 0.002", "LAK": "0.002 0.003 0.002", "HSE06": "0.002 0.002 0.001"}, "isotropic_coupling_MHz": {"r²SCAN": 7.7, "LAK": 7.5, "HSE06": 6.8}, "principal_values_MHz": {"r²SCAN": [6.9, 7.4, 8.9], "LAK": [6.6, 7.2, 8.7], "HSE06": [6.2, 6.5, 7.8]}}], "ESR_pattern's_standard_deviation_mT": {"whole": {"r²SCAN": 48.8, "LAK": 48.5, "HSE06": 50.5}, "without_the_nucleus_that_adds_most": {"r²SCAN": 33.4, "LAK": 33.5, "HSE06": 35.1}}, "run_times": ["r²SCAN single point with spin, and hyperfine couplings, in VASP (155 atoms): 1,286 s on 16 vCPUs (Intel Xeon).", "LAK single point with spin, and hyperfine couplings, in VASP (155 atoms): 951 s on 16 vCPUs (Intel Xeon).", "HSE06 single point with spin, and hyperfine couplings, in VASP (155 atoms): 3,172 s on 32 vCPUs (Intel Xeon)."]}